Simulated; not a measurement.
{"formula": "K4AuHCl2", "space_group": "P2/m", "property": "relaxed structure and formation energy", "method": {"name": "r²SCAN+rVV10", "program": "our DFT code"}, "notes": ["A learned potential took the relaxation's first steps, and DFT finished it. No distortion of lower symmetry was looked for, except any that an order of spins or orbitals brings, so the crystal may be unstable against one.", "The values with spin–orbit coupling rest on a further run, with no atom moved. All the others leave it out. In our tests on six compounds, our DFT code and VASP differed by 0.01 eV per atom on average in the coupling's effect on the formation energy.", "The hull is built from a list of measured and predicted phases of these elements, in the same method. Most of those were relaxed by a learned potential and then loosely by DFT, which in a few left the potential's cell as it was.", "In our tests the cohesive energies of 22 transition metals missed by 0.4 eV per atom on average, and a compound carries its elements' errors in proportion.", "A label such as K1 counts that element's sites, in the structure's order.", "The formation energy is relative to bcc K, fcc Au, H₂ molecules and Cl₂ molecules.", "Our list of phases has no other structure of this formula, so none was compared.", "In our tests on compounds of Rh, Ir, Pd, Pt or Au with oxygen or a halogen, the gap in r²SCAN+rVV10 was typically 30 to 50% narrower than HSE06's, which may itself be too wide.", "With spin–orbit coupling a gap in r²SCAN+rVV10 is usually too narrow, so it needn't be nearer the real one than the gap without."], "values": {"formation_energy_eV_per_atom": -1.222, "energy_above_hull_meV_per_atom": 67, "cohesive_energy_eV_per_atom": 2.78, "band_gap_eV": 2.93, "gap_is_direct": true, "least_direct_gap_eV": 2.93, "density_g_per_cm3": 2.9, "volume_Å3_per_atom": 30.39, "magnetic_order": "none", "formation_energy_with_spin_orbit_eV_per_atom": -1.204, "band_gap_with_spin_orbit_eV": 2.8, "least_direct_gap_with_spin_orbit_eV": 2.8, "dimensions_of_bonding": 3, "is_polar": false, "nearest_neighbours_Å": {"K–Cl": 3.05, "K–H": 3.05, "K–Au": 3.18}, "neighbours": {"K1": "2 H at 3.05 Å, 3 Cl (1 at 3.06 and 2 at 3.19 Å) and 1 Au at 3.18 Å", "K2": "1 H at 3.05 Å, 3 Cl (2 at 3.05 and 1 at 3.20 Å) and 2 Au at 3.19 Å [KHCl₃, with angles of 90, 92, 93 and 177°]", "Au": "6 K (2 at 3.18 and 4 at 3.19 Å) [octahedron, angles 87 to 93°]", "H": "6 K at 3.05 Å", "Cl1": "6 K (4 at 3.19 and 2 at 3.20 Å)", "Cl2": "6 K (4 at 3.05 and 2 at 3.06 Å)"}, "lowest_mixture_of_other_formulas": [{"formula": "KCl", "space_group": "Fm-3m", "share_of_atoms": 0.5, "formation_energy_eV_per_atom": -2.288, "structure_is_from": "the Materials Project"}, {"formula": "KH", "space_group": "Fm-3m", "share_of_atoms": 0.25, "formation_energy_eV_per_atom": -0.309, "structure_is_from": "the Materials Project"}, {"formula": "K3Au2", "space_group": "C2/c", "share_of_atoms": 0.125, "formation_energy_eV_per_atom": -0.233, "structure_is_from": "our own calculations"}, {"formula": "K2Au3", "space_group": "Immm", "share_of_atoms": 0.125, "formation_energy_eV_per_atom": -0.31, "structure_is_from": "the Materials Project"}], "energy_above_that_mixture_meV_per_atom": 67}, "structure": {"cell": {"a": 7.661, "b": 4.377, "c": 7.672, "beta": 109.09}, "sites": [["K", "2m", 0.2441, 0, 0.7347], ["K", "2n", 0.2546, 0.5, 0.2665], ["Au", "1a", 0, 0, 0], ["H", "1f", 0, 0.5, 0.5], ["Cl", "1e", 0.5, 0.5, 0], ["Cl", "1g", 0.5, 0, 0.5]], "relaxed_in": "r²SCAN+rVV10", "before_relaxation": {"source": "a calculated one from the Alexandria database", "space_group": "P2/m", "cell": {"a": 7.828, "b": 4.482, "c": 7.844, "beta": 109.12}, "sites": [["K", "2m", 0.2455, 0, 0.7351], ["K", "2n", 0.2556, 0.5, 0.268], ["Au", "1a", 0, 0, 0], ["H", "1f", 0, 0.5, 0.5], ["Cl", "1e", 0.5, 0.5, 0], ["Cl", "1g", 0.5, 0, 0.5]]}}, "notes_on_the_results": {"notes": ["No moments survive from a start with parallel spins.", "The band gap is direct, at the zone-boundary point k = (0, 0.5, 0.5). Here k is in the reciprocal axes of the conventional cell."], "on_the_method": {"known_error": "On compounds with a large volume per atom in our tests, it missed measured formation enthalpies by 0.06 eV per atom and volumes by 1.7% on average. Its competing phases and elements may have used any of our builds. Put on one zero, their energies agreed within 0.13 meV per atom in nine of ten, but about one magnetic run in fifty ended in another state."}}, "run_times": {"relaxation_and_ground_state": ["The learned potential PET-MAD, first guess at the structure, which DFT may not use (8 atoms): 16 s on 4 vCPUs (AMD EPYC).", "Our DFT code, r²SCAN+rVV10 single point, 2 runs (8 atoms): 8 s (32 k-points) and 10 s (36 k-points, spin-polarised) on 4 vCPUs (Intel Xeon).", "Our DFT code, r²SCAN+rVV10 relaxation (8 atoms, 36 k-points, 5 steps): 15 s on 4 vCPUs (Intel Xeon).", "Our DFT code, r²SCAN+rVV10 relaxation (8 atoms, 144 k-points, 2 steps): 4 s on 16 vCPUs (AMD EPYC).", "Our DFT code, r²SCAN+rVV10 single point with band energies (8 atoms, 36 k-points, bands at 109 k-points): 8 s on 16 vCPUs (Intel Xeon).", "Our DFT code, r²SCAN+rVV10 single point with band energies, 2 runs (8 atoms, 36 k-points): 9 s (bands at 10 k-points) and 12 s (bands at 35 k-points) on 4 vCPUs (Intel Xeon).", "Our DFT code, r²SCAN+rVV10+SOC single point with band energies, 2 runs (8 atoms, 32 k-points): 3 s (bands at 13 k-points) and 20 s (with a search for the band edges over many further k-points) on 16 vCPUs.", "Together these used 14 vCPU-minutes."]}}